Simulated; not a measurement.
{"material": "amorphous Ag₂₀Ge₁₂Si₁₁S₅₇", "nominal_atomic_percent": {"Ag": 20.0, "Ge": 12.0, "S": 57.0, "Si": 11.0}, "how_its_cells_were_made": "The learned potential PET-MAD-S 1.6 cooled 6 melts of about 100 atoms (starting temperature 1500 to 1800 K) at 17 to 20 K/ps, under 1 GPa and with its pressure corrected to DFT's, to 45% of their starting temperature, and then to 300 K in a few ps. VASP, in r²SCAN+rVV10 without spin, then relaxed each glass's atoms and volume at 0 K. The melts were cooled under a load, which was chosen to bring six trial glasses near their measured densities. So fast a quench leaves more disorder than a real glass has, and the composition may really crystallise or unmix.", "cell": "Number 2 of 6. One cell's values scatter about the glass's.", "atoms_in_the_cell": {"Ag": 20, "Ge": 12, "S": 57, "Si": 11}, "structure": {"method": "A learned potential's quench, last relaxed in r²SCAN+rVV10 by our DFT code.", "cubic_cell_side_angstrom": 13.039, "positions_angstrom": {"Ag": [[1.41, 6.21, 2.98], [7.47, 8.27, 11.84], [8.16, 1.64, 11.99], [0.03, 2.16, 11.27], [12.74, 4.28, 7.94], [2.01, 9.06, 2.4], [0.31, 11.8, 12.73], [11.77, 11.67, 3.6], [7.02, 3.51, 1.76], [4.09, 4.51, 0.76], [10.93, 1.15, 2.1], [11.06, 4.02, 1.99], [10.39, 8.02, 8.11], [2.95, 12.15, 2.6], [6.89, 2.3, 5.2], [3.34, 12.14, 5.65], [3.0, 10.95, 9.14], [12.31, 11.47, 7.75], [7.48, 0.01, 3.52], [7.8, 11.11, 7.37]], "Ge": [[4.06, 2.23, 3.78], [4.92, 1.08, 12.11], [8.88, 4.54, 7.33], [10.21, 6.5, 2.5], [1.91, 7.53, 6.87], [9.04, 8.38, 3.62], [1.03, 1.34, 5.44], [2.94, 1.91, 9.46], [9.92, 11.81, 0.16], [5.55, 12.84, 10.19], [9.06, 5.45, 12.43], [1.74, 6.68, 12.26]], "S": [[8.72, 0.32, 1.1], [3.0, 9.57, 7.0], [2.76, 1.31, 11.62], [1.71, 5.89, 8.42], [0.66, 10.11, 4.29], [2.86, 4.93, 11.36], [2.56, 10.82, 0.55], [0.78, 11.41, 10.1], [7.81, 0.05, 10.0], [12.17, 7.72, 2.43], [10.02, 10.53, 8.42], [0.24, 3.95, 2.88], [0.86, 0.48, 3.37], [12.78, 5.8, 12.83], [10.42, 1.03, 7.92], [8.07, 3.22, 8.97], [4.44, 3.49, 8.82], [10.51, 9.0, 5.32], [5.67, 9.18, 0.77], [9.25, 3.55, 0.47], [5.61, 3.77, 3.76], [5.93, 2.94, 12.38], [2.85, 6.93, 1.12], [12.07, 4.68, 11.26], [10.89, 12.57, 11.25], [7.1, 0.38, 6.74], [4.85, 0.15, 3.99], [11.46, 10.77, 1.26], [0.83, 2.19, 8.98], [4.17, 0.2, 8.44], [3.85, 6.73, 5.69], [10.73, 5.69, 7.37], [3.08, 2.38, 1.69], [8.03, 10.41, 3.09], [4.55, 9.85, 4.04], [6.45, 8.97, 6.93], [5.04, 10.69, 10.86], [5.5, 12.68, 0.66], [0.42, 6.79, 5.32], [2.02, 8.47, 10.98], [6.99, 5.6, 6.69], [12.99, 8.69, 8.04], [2.75, 2.79, 5.51], [1.19, 12.67, 6.74], [8.58, 10.48, 11.81], [10.09, 0.32, 4.4], [12.86, 1.34, 0.48], [6.81, 5.89, 11.95], [11.54, 8.99, 11.16], [6.21, 5.87, 0.82], [8.23, 7.55, 9.45], [6.9, 7.38, 3.65], [12.37, 2.77, 5.74], [9.53, 7.32, 0.46], [4.85, 7.05, 9.32], [9.2, 3.36, 5.42], [10.33, 5.54, 10.57]], "Si": [[8.29, 1.22, 8.23], [6.66, 7.14, 8.13], [0.29, 9.37, 10.05], [6.27, 9.23, 2.87], [3.55, 5.34, 9.38], [10.52, 1.71, 5.89], [4.58, 10.9, 13.01], [12.41, 8.48, 4.4], [4.6, 8.67, 5.87], [10.3, 10.63, 10.53], [0.95, 2.21, 2.04]]}}, "density": {"method": "The volume that VASP's r²SCAN+rVV10 gave after the learned potential's quench.", "known_error": "It was about 4% under the measured density in 32 chalcogenide glasses and films.", "g_per_cm3": 3.87}, "thermal_conductivity": {"method": "Calculated by the harmonic theory of Allen and Feldman, in r²SCAN+rVV10 without spin, by our plane-wave PAW DFT code. That relaxed the cell's atoms again at its volume, to 0.003 eV/Å, and found its force constants by perturbation theory, at 420 eV and Γ. They were interpolated to 4×4×4 wavevectors. The long-ranged forces of the Born charges are left out in this cell, where the filled and empty levels at that k-point, which may be a defect's, lie within 0.5 eV, and the levels there are smeared by 0.05 eV. A mode's diffusivity sums its couplings to the others by the heat flux, and we gave that sum's delta function a Gaussian's standard deviation of 0.6 meV, which is four spacings of the lower half of the modes. The modes have Bose–Einstein statistics, and the structure is frozen at every temperature. Anharmonicity, the long free paths of sound waves, any electrons' heat and a film's interfaces are left out.", "known_error": "It usually reads low, and it failed its check on changes. For about 35 chalcogenide glasses and films at room temperature, it gave a median of about 0.75 of the measured value, and 0.6 to 1.15 for eight in ten. Most bulk selenides read about 0.7, as did Ge₂Sb₂Te₅, the best-measured film, while one laboratory's films and two Te-rich glasses mostly read high. It followed the changes among bulk Ge–Ga–Se glasses, but among like tellurides it did worse than assuming none. Other temperatures are unchecked, and many such glasses soften or crystallise below 600 K.", "at_300_k_w_per_m_k": 0.222, "along_x_y_and_z_at_300_k_w_per_m_k": [0.256, 0.201, 0.21], "by_temperature_w_per_m_k": {"100 K": 0.181, "150 K": 0.203, "200 K": 0.213, "250 K": 0.219, "300 K": 0.222, "400 K": 0.226, "500 K": 0.228, "600 K": 0.229}}, "run_times": ["r²SCAN+rVV10 relaxation, perturbation theory and Allen–Feldman sums in our DFT code (100 atoms): 629 s on 16 vCPUs (AMD EPYC)."]}